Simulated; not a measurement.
{"material": "Hf0.5Zr0.5O2 with Cr on 12.5% of the cation sites and compensating vacancies on 3.12% of the O sites, stress-free", "series": ["Hf0.5Zr0.5O2 with 4 X on cation sites and 2 anion vacancies, in a cell of 32 formula units, stress-free: the element X changes", "Hf0.5Zr0.5O2 with 2n Cr on cation sites and n anion vacancies, in a cell of 32 formula units, stress-free: the number n changes", "Fluorite oxides with 4 Cr on cation sites and 2 anion vacancies, in a cell of 32 formula units, stress-free: the host changes"], "method": "Plane-wave PAW DFT in our DFT code, with static nuclei, in a neutral periodic cell of 32 formula units, Hf14Zr14Cr4O62. Structures were searched with the learned potential PET-MAD, which also proposed the steps, and relaxed on r²SCAN+rVV10's forces at the k-point (¼, ¼, ¼). Values in r²SCAN, PBEsol and LDA are each relaxed again in that functional, on its own lattice, and HSE06's are single points on the r²SCAN+rVV10 structures. Energies, gaps and charges are taken on four k-points that include Γ, after a search for lower electronic states, which also tries spin in the main method, and in the others if the gap is narrow. A gap is between the last filled and the first empty level there, a defect's included. The smooth cutoff is centred at 570 eV, or 510 eV in HSE06. The cell's edges are free and its angles held, but for the monoclinic phase's own. The polar phase's long axis is a, its polar and spacer layers alternate along b, and its polar axis is c. Space groups are those of the pure oxides. Each phase was tested for a plateau by relaxing its atoms further, towards 0.001 eV/Å, and then its cell if they moved, and any fall of over 0.5 meV per formula unit was kept. The cations are in one fixed quasi-random arrangement. The moments of Cr start high and parallel, and there is no Hubbard U. The search for lower states seldom changes that order, though opposed moments can lie lower, and by unlike amounts in different structures. Coordinations are Hoppe's effective ones, with their weighted bond lengths. PET-MAD tried each compensating vacancy or guest anion on each site in turn, separately in each stress-free phase. With several such vacancies that reaches only a few of their arrangements, so a phase's lowest one may lie several to tens of meV per formula unit under the one that is given. The search for the tetragonal phase leans against forms in which Hf and Zr lose their eighth bond, and of two searches for a sevenfold phase, one that keeps it whole is preferred to one that half collapses. Two cells' levels are lined up by the mean electrostatic potential at their O atoms. There is no vibrational, surface or interface energy.", "known_errors": ["The checks against measurements give mean differences, for r²SCAN+rVV10 unless another method is named. Our marks were set beforehand. A value's is in brackets, and changes between compositions or stresses have to be within 50% of their size, with 80% going the right way.", "The polar phase's lattice constants, against measured ones of HfO2 with Ce, Y or Zr and of ZrO2: 0.6% off on 16 values (mark 1%). This met our marks.", "The HSE06 gap, against a film of Hf0.5Zr0.5O2: 6% too high on 1 value (mark 10%). This met our marks.", "The tetragonal phase's energy over the monoclinic's at 0 K, against the heats of that change in hot HfO2 and ZrO2: 28% too high on 2 values (mark 30%); the change is 98% off. This missed our marks.", "Whether the dopants with which one lab found a high remanent polarisation (Y, La, Sr, Ba, Nd, Sm and Er) favour polar over monoclinic HfO2, at 6.25%, more than those with a low one (Al, Ga, In, Mg, Co and Ni): 42 of 42 pairs go the right way. This met our marks. The order within either group wasn't tested.", "Which way HfO2's phases move with more Y, Sr, Ba, Mg or Ce, against experiment: 5 of 6 go the right way. This met our marks. The wrong one is Mg's.", "Other dopants weren't checked, nor the effects of vacancies or strain.", "VASP's r²SCAN+rVV10 differs by 6% on 23 energies (of 36 meV per formula unit on average).", "In undoped crystals, on 33 energies (of 47 meV per formula unit on average), the differences from the RPA are 6% for r²SCAN+rVV10, 33% for r²SCAN, 13% for PBEsol, 35% for LDA and 50% for HSE06.", "A doped cell's stress-free phases are searched twice, the second time harder. So a lower form may remain.", "Another quasi-random arrangement of the dopants changed 84 energies between phases by 24% on average, and 28 meV per formula unit at most."], "doubts": ["Some of these results are doubtful; see the notes after them."], "energy_over_the_polar_phase_meV_per_formula_unit": {"monoclinic (P2₁/c)": {"r²SCAN+rVV10": -47.4, "r²SCAN": -58.7, "PBEsol": -58.6, "LDA": -49.6, "HSE06": -66.1, "methods_agree_on_the_sign": "yes"}, "antipolar orthorhombic (Pbca)": {"r²SCAN+rVV10": -8.4, "r²SCAN": -2.3, "PBEsol": -2.9, "LDA": -6.3, "HSE06": 2.6, "methods_agree_on_the_sign": "no"}, "tetragonal (P4₂/nmc)": {"r²SCAN+rVV10": 16.3, "r²SCAN": 20.6, "PBEsol": 13.8, "LDA": 4.0, "HSE06": 18.3, "methods_agree_on_the_sign": "yes"}}, "lowest_of_these": {"r²SCAN+rVV10": "monoclinic", "r²SCAN": "monoclinic", "PBEsol": "monoclinic", "LDA": "monoclinic", "HSE06": "monoclinic"}, "r²SCAN+rVV10_over_the_polar_phase_in_two_other_quasi_random_arrangements_searched_once_meV_per_formula_unit": [{"monoclinic": -43.0, "antipolar": -22.5, "tetragonal": 30.6, "Pbcn": 81.5}, {"monoclinic": -44.3, "antipolar": 5.3, "tetragonal": 18.6}], "changes": {"from": "Hf0.5Zr0.5O2, stress-free", "the monoclinic (P2₁/c) phase's energy over the polar phase's, in meV per formula unit": {"r²SCAN+rVV10": -8.5, "r²SCAN": -3.0, "PBEsol": -2.2, "LDA": -5.4, "HSE06": -0.5, "methods_agree_on_the_sign": "too close to tell"}, "the antipolar orthorhombic (Pbca) phase's energy over the polar phase's, in meV per formula unit": {"r²SCAN+rVV10": 8.4, "r²SCAN": 10.7, "PBEsol": 11.1, "LDA": 9.6, "HSE06": 13.1, "methods_agree_on_the_sign": "yes"}, "the tetragonal (P4₂/nmc) phase's energy over the polar phase's, in meV per formula unit": {"r²SCAN+rVV10": -37.6, "r²SCAN": -35.8, "PBEsol": -36.7, "LDA": -35.2, "HSE06": -35.9, "methods_agree_on_the_sign": "yes"}, "the polar phase's gap, in eV": {"r²SCAN+rVV10": -2.45, "r²SCAN": -2.41, "PBEsol": -2.92, "LDA": -3.14, "HSE06": -1.78, "methods_agree_on_the_sign": "yes"}, "the polar phase's last filled and first empty levels, in eV": {"HSE06": [0.68, -1.11]}}, "phases": {"polar orthorhombic (Pca2₁)": {"search": "PET-MAD relaxed 355 starts, of which 132 kept this phase, and r²SCAN+rVV10 refined 10.", "r²SCAN+rVV10": {"a_b_c_A": [5.234, 5.016, 5.041], "volume_per_cation_site_A3": 33.09, "by_element": {"Cr": {"coordination": 5.3, "bond_A": 1.992, "bader_charge_e": 1.86}, "Hf": {"coordination": 6.5, "bond_A": 2.118, "bader_charge_e": 2.72}, "Zr": {"coordination": 6.5, "bond_A": 2.136, "bader_charge_e": 2.69}, "O": {"coordination": 3.3, "bond_A": 2.11, "bader_charge_e": -1.34}}, "mean_anion_shifts_from_fluorite_A": {"tetragonal_along_a": 0.354, "polar_along_c": 0.237, "antipolar_along_c": 0.273}, "moment_muB": 12.0, "rms_shift_from_the_pure_phase_A": 0.16}, "r²SCAN": {"a_b_c_A": [5.254, 5.028, 5.058]}, "PBEsol": {"a_b_c_A": [5.225, 5.009, 5.035]}, "LDA": {"a_b_c_A": [5.173, 4.97, 4.992]}, "gap_eV": {"r²SCAN+rVV10": 2.13, "r²SCAN": 2.17, "PBEsol": 1.11, "LDA": 0.91, "HSE06": 3.94}, "lowest_sites_found": [{"what": "anion vacancy", "bonded_sites": ["Cr", "Hf", "Zr", "Zr"], "nearest_dopant_A": 2.1, "nearest_vacancy_A": 6.0}, {"what": "anion vacancy", "bonded_sites": ["Cr", "Cr", "Hf", "Zr"], "nearest_dopant_A": 2.1, "nearest_vacancy_A": 6.0}]}, "monoclinic (P2₁/c)": {"search": "PET-MAD relaxed 171 starts, of which 165 kept this phase, and r²SCAN+rVV10 refined 7.", "r²SCAN+rVV10": {"a_b_c_A": [5.217, 5.066, 5.184], "angles_deg": [90.0, 90.0, 98.6], "volume_per_cation_site_A3": 33.87, "by_element": {"Cr": {"coordination": 5.4, "bond_A": 1.993, "bader_charge_e": 1.86}, "Hf": {"coordination": 6.5, "bond_A": 2.116, "bader_charge_e": 2.71}, "Zr": {"coordination": 6.6, "bond_A": 2.134, "bader_charge_e": 2.67}, "O": {"coordination": 3.4, "bond_A": 2.109, "bader_charge_e": -1.34}}, "moment_muB": 12.0}, "r²SCAN": {"a_b_c_A": [5.251, 5.089, 5.185], "angles_deg": [90.0, 90.0, 98.8]}, "PBEsol": {"a_b_c_A": [5.221, 5.064, 5.174], "angles_deg": [90.0, 90.0, 98.9]}, "LDA": {"a_b_c_A": [5.161, 5.015, 5.139], "angles_deg": [90.0, 90.0, 98.8]}, "gap_eV": {"r²SCAN+rVV10": 2.01, "r²SCAN": 1.98, "PBEsol": 0.9, "LDA": 0.74, "HSE06": 3.88}, "last_filled_and_first_empty_levels'_shifts_from_the_polar_phase_eV": {"HSE06": [0.15, 0.09]}, "lowest_sites_found": [{"what": "anion vacancy", "bonded_sites": ["Cr", "Hf", "Zr"], "nearest_dopant_A": 2.1, "nearest_vacancy_A": 2.9}, {"what": "anion vacancy", "bonded_sites": ["Cr", "Cr", "Hf", "Hf"], "nearest_dopant_A": 2.1, "nearest_vacancy_A": 2.9}]}, "antipolar orthorhombic (Pbca)": {"search": "PET-MAD relaxed 171 starts, of which 170 kept this phase, and r²SCAN+rVV10 refined 18.", "r²SCAN+rVV10": {"a_b_c_A": [5.191, 5.008, 5.03], "volume_per_cation_site_A3": 32.68, "by_element": {"Cr": {"coordination": 5.7, "bond_A": 2.028, "bader_charge_e": 1.87}, "Hf": {"coordination": 6.6, "bond_A": 2.119, "bader_charge_e": 2.72}, "Zr": {"coordination": 6.7, "bond_A": 2.141, "bader_charge_e": 2.68}, "O": {"coordination": 3.4, "bond_A": 2.117, "bader_charge_e": -1.34}}, "moment_muB": 12.0}, "r²SCAN": {"a_b_c_A": [5.201, 5.022, 5.046]}, "PBEsol": {"a_b_c_A": [5.18, 5.001, 5.024]}, "LDA": {"a_b_c_A": [5.138, 4.959, 4.98]}, "gap_eV": {"r²SCAN+rVV10": 2.37, "r²SCAN": 2.39, "PBEsol": 1.35, "LDA": 1.19, "HSE06": 4.21}, "last_filled_and_first_empty_levels'_shifts_from_the_polar_phase_eV": {"HSE06": [0.04, 0.31]}, "lowest_sites_found": [{"what": "anion vacancy", "bonded_sites": ["Cr", "Cr", "Hf", "Hf"], "nearest_dopant_A": 2.2, "nearest_vacancy_A": 5.7}, {"what": "anion vacancy", "bonded_sites": ["Cr", "Hf", "Hf", "Zr"], "nearest_dopant_A": 2.2, "nearest_vacancy_A": 5.7}]}, "tetragonal (P4₂/nmc)": {"search": "PET-MAD relaxed 187 starts, of which 185 kept this phase, and r²SCAN+rVV10 refined 18.", "r²SCAN+rVV10": {"a_b_c_A": [5.132, 5.041, 5.063], "volume_per_cation_site_A3": 32.75, "by_element": {"Cr": {"coordination": 5.6, "bond_A": 1.995, "bader_charge_e": 1.87}, "Hf": {"coordination": 6.6, "bond_A": 2.129, "bader_charge_e": 2.73}, "Zr": {"coordination": 6.7, "bond_A": 2.145, "bader_charge_e": 2.69}, "O": {"coordination": 3.3, "bond_A": 2.118, "bader_charge_e": -1.34}}, "moment_muB": 12.0, "rms_shift_from_the_pure_phase_A": 0.33, "share_of_Hf_and_Zr_with_eight_bonds_of_those_that_vacancies_allow": 0.57}, "r²SCAN": {"a_b_c_A": [5.154, 5.053, 5.075]}, "PBEsol": {"a_b_c_A": [5.122, 5.029, 5.058]}, "LDA": {"a_b_c_A": [5.066, 4.984, 5.018]}, "gap_eV": {"r²SCAN+rVV10": 2.05, "r²SCAN": 2.06, "PBEsol": 0.93, "LDA": 0.8, "HSE06": 4.02}, "last_filled_and_first_empty_levels'_shifts_from_the_polar_phase_eV": {"HSE06": [0.17, 0.25]}, "lowest_sites_found": [{"what": "anion vacancy", "bonded_sites": ["Cr", "Hf", "Hf", "Zr"], "nearest_dopant_A": 2.1, "nearest_vacancy_A": 6.3}, {"what": "anion vacancy", "bonded_sites": ["Cr", "Cr", "Zr", "Zr"], "nearest_dopant_A": 2.4, "nearest_vacancy_A": 6.3}]}, "non-polar orthorhombic (Pbcn)": {"search": "PET-MAD relaxed 403 starts, of which 112 kept this phase, and r²SCAN+rVV10 refined 17.", "not_found": "In r²SCAN+rVV10 it relaxed to a structure nearer to the tetragonal phase. It ended 0.36 Å rms from the pure tetragonal phase, with 1 atom over 0.7 Å from its sites, and 16% of the way to the antipolar phase. That end lies at -3.3 meV per formula unit from the polar phase."}}, "r²SCAN+rVV10_structure_of_the_polar_phase": {"cell_A": [[10.468, 0.0, 0.0], [0.0, 10.033, 0.0], [0.0, 0.0, 10.082]], "fractional_positions": {"Cr": "0.0110 0.9966 0.0147; 0.2113 0.5064 0.2705; 0.5473 0.4928 0.5053; 0.4902 0.7527 0.7554", "Hf": "0.0174 0.0071 0.4970; 0.9730 0.2433 0.7441; 0.0122 0.5050 0.4988; 0.9836 0.7429 0.2471; 0.2686 0.2449 0.5035; 0.2588 0.7460 0.4814; 0.4873 0.2573 0.2619; 0.4822 0.2426 0.7506; 0.5221 0.5189 0.9885; 0.4812 0.7330 0.2462; 0.7317 0.0064 0.7515; 0.7674 0.2373 0.9968; 0.7654 0.2327 0.4957; 0.7671 0.7464 0.9971", "Zr": "0.9828 0.2379 0.2432; 0.0143 0.5100 0.0036; 0.9854 0.7473 0.7521; 0.2358 0.0152 0.2399; 0.2550 0.9833 0.7500; 0.2760 0.2651 0.0223; 0.2282 0.5009 0.7536; 0.2632 0.7433 0.9935; 0.5093 0.0111 0.0036; 0.5145 0.0029 0.4989; 0.7320 0.0072 0.2431; 0.7329 0.5100 0.2453; 0.7326 0.5132 0.7469; 0.7600 0.7402 0.4980", "O": "0.1287 0.1423 0.1011; 0.1161 0.1463 0.3757; 0.1365 0.1430 0.6498; 0.0695 0.4079 0.1800; 0.1810 0.4079 0.4327; 0.0616 0.4082 0.6766; 0.1741 0.4003 0.9210; 0.1366 0.6459 0.1245; 0.1060 0.6393 0.3725; 0.1508 0.6337 0.6181; 0.1170 0.6431 0.8746; 0.0660 0.9118 0.1751; 0.1790 0.9087 0.4119; 0.0836 0.8971 0.6624; 0.1669 0.9212 0.9205; 0.3890 0.1221 0.1324; 0.3634 0.1112 0.3781; 0.3866 0.1030 0.6291; 0.3482 0.1221 0.8791; 0.3175 0.3579 0.1934; 0.4392 0.3451 0.4396; 0.3216 0.3474 0.6744; 0.4333 0.3518 0.9256; 0.3943 0.6257 0.0966; 0.3470 0.6139 0.3598; 0.3751 0.6118 0.8412; 0.3208 0.8557 0.1583; 0.4278 0.8437 0.4142; 0.3350 0.8192 0.6582; 0.4146 0.8627 0.8946; 0.6343 0.1474 0.1244; 0.6164 0.1422 0.3754; 0.6349 0.1437 0.6268; 0.6124 0.1459 0.8757; 0.5667 0.4141 0.1701; 0.6841 0.4034 0.4260; 0.5671 0.4083 0.6784; 0.6876 0.4120 0.9250; 0.6380 0.6460 0.1200; 0.6095 0.6353 0.3699; 0.6206 0.6394 0.6178; 0.6199 0.6582 0.8679; 0.5643 0.9062 0.1732; 0.6812 0.9067 0.4251; 0.5728 0.9052 0.6771; 0.6799 0.9155 0.9329; 0.8820 0.0986 0.1180; 0.8666 0.1023 0.3703; 0.8833 0.1015 0.6195; 0.8749 0.1045 0.8696; 0.8176 0.3379 0.1736; 0.9297 0.3383 0.4259; 0.8167 0.3387 0.6743; 0.9372 0.3353 0.9270; 0.8844 0.6062 0.1259; 0.8618 0.6062 0.3757; 0.8855 0.6076 0.6256; 0.8671 0.6065 0.8761; 0.8153 0.8369 0.1804; 0.9329 0.8415 0.4284; 0.8191 0.8406 0.6810; 0.9320 0.8429 0.9324"}}, "notes_on_the_results": {"doubts": ["The cell that is listed as tetragonal is so only on average. It has distorted with the cell's own period, and only 57% of the Hf and Zr that could have eight bonds keep them. An undistorted tetragonal phase would lie higher."]}, "run_times": ["one phase's search with PET-MAD, and its r²SCAN+rVV10 relaxations in our DFT code, 20 runs (94 atoms): 1,281 to 15,890 s each on 8 vCPUs (AMD EPYC).", "tighter r²SCAN+rVV10 relaxations of the phases in our DFT code, 13 runs (94 atoms): 108 to 385 s each on 8 vCPUs (AMD EPYC, Intel Xeon).", "r²SCAN+rVV10 single points in our DFT code, with a search for lower electronic states and Bader charges (94 atoms): 3,738 s on 8 vCPUs (Intel Xeon).", "the phases, bands and saddle relaxed again in r²SCAN, in our DFT code, with steps from PET-MAD (94 atoms): 35,370 s on 8 vCPUs (AMD EPYC 9755).", "tighter r²SCAN relaxations of the phases in our DFT code (94 atoms): 532 s on 8 vCPUs (AMD EPYC 9755).", "r²SCAN single points in our DFT code, with a search for lower electronic states (94 atoms): 2,308 s on 8 vCPUs (AMD EPYC 9755).", "the phases, bands and saddle relaxed again in PBEsol, in our DFT code, with steps from PET-MAD (94 atoms): 13,965 s on 8 vCPUs (AMD EPYC).", "tighter PBEsol relaxations of the phases in our DFT code (94 atoms): 450 s on 8 vCPUs (AMD EPYC 9755).", "PBEsol single points in our DFT code, with a search for lower electronic states (94 atoms): 1,004 s on 8 vCPUs (AMD EPYC 9755).", "the phases, bands and saddle relaxed again in LDA, in our DFT code, with steps from PET-MAD (94 atoms): 14,757 s on 8 vCPUs (AMD EPYC 9755).", "tighter LDA relaxations of the phases in our DFT code (94 atoms): 347 s on 8 vCPUs (AMD EPYC 9755).", "LDA single points in our DFT code, with a search for lower electronic states (94 atoms): 1,111 s on 8 vCPUs (AMD EPYC 9755).", "HSE06 single points in our DFT code, with a search for lower electronic states (94 atoms): 174 s on one H100.", "r²SCAN+rVV10 single points in our DFT code, with a search for lower electronic states, 2 runs (94 atoms): 329 to 521 s each on 16 vCPUs (AMD EPYC)."]}